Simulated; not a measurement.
{"formula": "Zr2Au6In", "space_group": "C2/m", "property": "relaxed structure and formation energy", "method": {"name": "r²SCAN", "program": "our DFT code", "known_error": "On alloys and other crystals with few anions or none in our tests, it missed measured formation enthalpies by 0.05 eV per atom and volumes by 1.5% on average. Its competing phases and elements may have used any of our builds. Put on one zero, their energies agreed within 0.13 meV per atom in nine of ten, but about one magnetic run in fifty ended in another state."}, "notes": ["A learned potential took the relaxation's first steps, and DFT finished it. No distortion of lower symmetry was looked for, except any that an order of spins or orbitals brings, so the crystal may be unstable against one.", "The values with spin–orbit coupling rest on a further run, with no atom moved. All the others leave it out. In our tests on six compounds, our DFT code and VASP differed by 0.01 eV per atom on average in the coupling's effect on the formation energy.", "The hull is built from a list of measured and predicted phases of these elements, in the same method. Most of those were relaxed by a learned potential and then loosely by DFT, which in a few left the potential's cell as it was.", "In our tests the cohesive energies of 22 transition metals missed by 0.4 eV per atom on average, and a compound carries its elements' errors in proportion.", "The states at the Fermi level are averaged over about 0.1 eV.", "A label such as Au1 counts that element's sites, in the structure's order.", "The formation energy is relative to ω-Zr (lower in r²SCAN than its usual form), fcc Au and tetragonal In.", "Our list of phases has no other structure of this formula, so none was compared."], "values": {"formation_energy_eV_per_atom": -0.491, "energy_above_hull_meV_per_atom": 32, "cohesive_energy_eV_per_atom": 4.3, "band_gap_eV": 0.0, "states_at_fermi_level_per_eV_per_atom": 0.29, "unenhanced_sommerfeld_coefficient_mJ_per_K2_per_mol_of_atoms": 0.69, "density_g_per_cm3": 14.49, "volume_Å3_per_atom": 18.83, "magnetic_order": "none", "formation_energy_with_spin_orbit_eV_per_atom": -0.512, "band_gap_with_spin_orbit_eV": 0.0, "states_at_fermi_level_with_spin_orbit_per_eV_per_atom": 0.29, "dimensions_of_bonding": 3, "is_polar": false, "nearest_neighbours_Å": {"Au–Au": 2.86, "Au–In": 2.89, "Zr–Au": 2.9}, "neighbours": {"Zr": "10 Au at 2.90 to 2.98 Å, 2 In at 3.54 Å and 2 Zr at 3.70 Å", "Au1": "5 Au (1 at 2.86, 1 at 2.91 and 3 at 2.96 Å), 3 In (1 at 2.89, 1 at 2.91 and 1 at 2.93 Å) and 2 Zr at 2.90 Å", "Au2": "5 Au at 2.88 to 2.96 Å, 4 Zr at 2.90 to 2.98 Å and 1 In at 2.99 Å", "In": "10 Au at 2.89 to 2.99 Å"}, "lowest_mixture_of_other_formulas": [{"formula": "ZrAu3", "space_group": "Pmmn", "share_of_atoms": 0.667, "formation_energy_eV_per_atom": -0.548, "structure_is_from": "the Materials Project"}, {"formula": "AuIn2", "space_group": "Fm-3m", "share_of_atoms": 0.167, "formation_energy_eV_per_atom": -0.312, "structure_is_from": "the Materials Project"}, {"formula": "ZrAu2", "space_group": "I4/mmm", "share_of_atoms": 0.167, "formation_energy_eV_per_atom": -0.637, "structure_is_from": "the Materials Project"}], "energy_above_that_mixture_meV_per_atom": 32}, "structure": {"cell": {"a": 5.048, "b": 15.398, "c": 5.014, "beta": 119.56}, "sites": [["Zr", "4g", 0, 0.1623, 0], ["Au", "4i", 0.3365, 0, 0.1717], ["Au", "8j", 0.1631, 0.3316, 0.3297], ["In", "2c", 0, 0, 0.5]], "relaxed_in": "r²SCAN", "before_relaxation": {"source": "a calculated one from the Alexandria database", "space_group": "C2/m", "cell": {"a": 5.118, "b": 15.446, "c": 5.049, "beta": 119.44}, "sites": [["Zr", "4g", 0, 0.1623, 0], ["Au", "4i", 0.3375, 0, 0.1722], ["Au", "8j", 0.1626, 0.3315, 0.3287], ["In", "2c", 0, 0, 0.5]]}}, "notes_on_the_results": {"notes": ["No lower state came from starting with parallel or opposed spins."]}, "run_times": {"relaxation_and_ground_state": ["The learned potential PET-MAD, first guess at the structure, which DFT may not use (9 atoms): 14 s on 4 vCPUs (AMD EPYC).", "Our DFT code, r²SCAN single point, 2 runs (9 atoms): 12 s (192 k-points, light settings) and 14 s (60 k-points, spin-polarised) on 4 vCPUs (AMD EPYC).", "Our DFT code, r²SCAN single point, 9 runs: from 9 s (9 atoms, 192 k-points, spin-polarised, light settings) to 21 s (18 atoms, 96 k-points, spin-polarised, light settings) on 16 vCPUs (AMD EPYC), summing to 2.1 min.", "Our DFT code, r²SCAN relaxation, 2 runs (9 atoms): 11 s (240 k-points, 5 steps) and 23 s (600 k-points, 4 steps) on 16 vCPUs (AMD EPYC).", "Our DFT code, r²SCAN single point with band energies (9 atoms, 320 k-points, bands at 432 k-points): 23 s on 16 vCPUs (AMD EPYC).", "Our DFT code, r²SCAN single point with density of states (9 atoms, 120 k-points, 960-point k-mesh for the density of states): 12 s on 16 vCPUs (AMD EPYC).", "Our DFT code, r²SCAN+SOC single point with density of states (9 atoms, 120 k-points, 960-point k-mesh for the density of states): 47 s on 16 vCPUs (AMD EPYC).", "Together these used 67 vCPU-minutes."]}}